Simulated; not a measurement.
{"formula": "SrLa7Cu3ZnO16", "space_group": "P1", "property": "refractive index and optical absorption", "method": {"name": "r²SCAN by independent particles, moved to HSE06's gap, without excitons, local fields, phonons or spin–orbit coupling", "program": "dft", "known_error": "We have no test on magnets, and in our tests on 54 other crystals with direct gaps over 1.2 eV, it missed the refractive index measured below the gap by 3% on average."}, "notes": ["In a magnet one shift for all transitions is crude, and those within an ion's own shell, which colour many such crystals, are missing. r²SCAN misplaces the f levels of La, so the transitions from or to them are unreliable.", "HSE06 can hold up moments and open a false gap in a compound of more than divalent copper that is really a metal.", "The onsets share the error of HSE06's gap. In our tests on nine magnetic oxides of copper, HSE06's gap was always wider than the measured one, by 1.4 eV on average.", "The remaining notes are on the crystal's structure and ground state.", "r²SCAN can choose the wrong magnetic order, or give one to a crystal that really has none."], "caution": "Some of these results are doubtful; see the notes after them.", "values": {"refractive_index_at_long_wavelengths": 3.31, "electronic_permittivity": 11.0, "refractive_index_at_589_nm": 1.86, "refractive_index_at_589_nm_by_polarisation": {"at 13° from a": 1.42, "at 40° from c": 1.91, "at 21° from b": 2.35}, "birefringence_at_long_wavelengths": 1.668, "birefringence_at_589_nm": 0.938, "abbe_number": null, "onset_of_direct_absorption_at_1_per_μm_eV": 0.7, "onset_above_band_gap_eV": 0.28, "onset_of_direct_absorption_at_10_per_μm_eV": 0.79, "direct_absorption_at_589_nm_per_μm": 14, "efficiency_of_an_ideal_solar_cell_0.5_μm_thick_by_direct_absorption_percent": 9.6}, "structure": {"cell": {"a": 5.413, "b": 7.099, "c": 10.347, "alpha": 72.48, "beta": 89.83, "gamma": 89.75}, "sites": [["Sr", "1a", 0.003, -0.0001, -0.0007], ["La", "1a", 0.0092, 0.9156, 0.6412], ["La", "1a", 0.0117, 0.4245, 0.1359], ["La", "1a", 0.4909, 0.6711, 0.8898], ["La", "1a", 0.4912, 0.1742, 0.3892], ["La", "1a", 0.5165, 0.2427, 0.7559], ["La", "1a", 0.5156, 0.759, 0.2427], ["La", "1a", 0.9968, 0.5013, 0.4985], ["Cu", "1a", 0.0029, 0.9666, 0.3163], ["Cu", "1a", 0.0043, 0.4571, 0.8223], ["Cu", "1a", 0.5052, 0.2099, 0.0688], ["Zn", "1a", 0.5036, 0.7016, 0.5657], ["O", "1a", 0.0448, 0.7229, 0.9078], ["O", "1a", 0.0493, 0.2392, 0.4115], ["O", "1a", 0.248, 0.8295, 0.4364], ["O", "1a", 0.2496, 0.5629, 0.6915], ["O", "1a", 0.2589, 0.084, 0.1948], ["O", "1a", 0.2601, 0.3286, 0.9409], ["O", "1a", 0.463, 0.4908, 0.1602], ["O", "1a", 0.4649, 0.9757, 0.6596], ["O", "1a", 0.5268, 0.9368, 0.9776], ["O", "1a", 0.5355, 0.4487, 0.4791], ["O", "1a", 0.7503, 0.1054, 0.201], ["O", "1a", 0.7501, 0.3485, 0.9479], ["O", "1a", 0.7567, 0.857, 0.4455], ["O", "1a", 0.7576, 0.5912, 0.7002], ["O", "1a", 0.9531, 0.186, 0.7189], ["O", "1a", 0.9548, 0.6776, 0.2339]], "relaxed_in": "r²SCAN", "starting_structure": "a calculated one from the Alexandria database"}, "ground_state": {"method": "r²SCAN", "program": "dft", "energy_above_hull_meV_per_atom": 25, "magnetic_order": "antiferromagnetic"}, "notes_on_the_results": {"notes": ["Every transition is moved up by 0.32 eV, which makes the least direct gap 0.70 eV, as in HSE06. The band gap in HSE06 is 0.42 eV, and without phonons nothing is absorbed between the two. The calculated cell, of 56 atoms, is nearly 8 copies of a smaller one, whose bands it folds together, so the least direct gap here may be an indirect gap of that smaller cell.", "The transition across r²SCAN's least direct gap is weak: its Kane energy 2|p|²/m is 0.13 eV, as a mean over polarisations. No transition at that point up to 3.0 eV higher has a mean Kane energy of 1 eV. But absorption is strong just above that gap, so the transition across the least direct gap doesn't describe the edge.", "Some polarisation reaches 1 per μm at 0.70 eV, and at 1.92 eV all of them do, a spread of 1.22 eV. The first polarisation lies nearly perpendicular to the bc plane and the last at 21° from b, 88° apart.", "Up to 8 eV, the mean ε₂, smoothed by 0.1 eV, has a peak of 17 at 0.9 eV.", "Light of 589 nm lies above the direct gap, so the index there is the real part of a complex one, which we haven't tested and which can change fast with the wavelength. The mean index rises by 0.2473 from 656 to 486 nm, for an Abbe number of 3.5, which doesn't count, since the crystal absorbs at or near those wavelengths.", "Sunlight (AM1.5G) offers 66.8 mA/cm² above the band gap of 0.42 eV, of which a film 500 nm thick on a mirror, with no reflection at its front, absorbs 60.4 by direct transitions. With only the radiative loss of a perfect absorber with that gap, a film's efficiency would be 9.6%.", "Where absorption is strong near so narrow a direct gap, a small error in that gap changes the index greatly, even at long wavelengths. So the index, the permittivity and any birefringence may be far off.", "The remaining notes are on the crystal's structure and ground state.", "Against the structure on which the magnetic orders were first compared, the lowest one's relaxation shifts atoms by up to 0.06 Å.", "Without a U, the gap in r²SCAN of a compound with moments on an open d shell can be several times too narrow."]}, "run_times": {"this_property": ["HSE06 single point with band energies (56 atoms, 8 k-points, bands at 6 k-points, spin-polarised): 5.4 min on 32 vCPUs (AMD EPYC).", "PBEsol+U single point, 2 runs (56 atoms, 4 k-points, spin-polarised): 29 to 42 s each on 4 vCPUs (AMD EPYC).", "PBEsol+U search for the lowest filling of the orbitals (56 atoms, 4 k-points, spin-polarised, light settings): 2.5 min on 16 vCPUs (AMD EPYC).", "HSE06 single point with band energies (56 atoms, 8 k-points, bands at 6 k-points, spin-polarised): 64 min on 32 vCPUs (AMD EPYC).", "r²SCAN single point with independent-particle optics (56 atoms, 120 k-points, 60-point k-mesh for the optics, 593 bands, k·p interpolation between the k-points, spin-polarised): 18 min on 16 vCPUs (AMD EPYC).", "r²SCAN single point with independent-particle optics (56 atoms, 120 k-points, 1 k-point for the optics, 242 empty bands, spin-polarised): 21 min on 32 vCPUs (AMD EPYC).", "Together these used 54 vCPU-hours."]}}